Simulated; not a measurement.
{"step": "CH3CCC(CH3)O* → CH3C(O)CCCH2* + H*", "face": "CsCl-type RuSi(110)", "about": "Part of a network of reactions for the thermal atomic layer deposition of RuSi on itself. The slab was cut from the crystal at rev-vdW-DF2's lattice (a = 2.931 Å), and is 6.3 Å thick, with its lowest 50% of atoms held and Ru and Si outermost. In rev-vdW-DF2 it had the lowest surface energy of 8 endings of 5 low-index faces that aren't polar, each in its smallest cell, at chemical potentials midway between those of the film's equilibria with its two neighbouring solids. In rev-vdW-DF2's tests of this slab with Cl, CO and an adatom, a finer k-mesh than the energies' moved an energy of adsorption by up to 0.03 eV (1.5%), a wider cell (where the site was the same) by 0.02 eV (1.1%), and more held layers by 0.04 eV (2.2%), where the percentages are of those energies' mean size. The film is taken to be this form of the crystal, though it may grow in another, or be amorphous.", "method": "Plane-wave PAW DFT in our DFT code. rev-vdW-DF2 made the structures and vibrations, from starts that learned potentials proposed, and r²SCAN+rVV10, optB88-vdW and RPBE are single points on those structures. optB88-vdW is close kin to rev-vdW-DF2, so their agreement shows little, and RPBE has no dispersion, so it binds large fragments too weakly. A star marks what is adsorbed. Each fragment is alone in its cell on a clean face, where a film that grows is crowded and rough. Energies are electronic, with no zero-point energy unless they say so. The slab is Ru32Si32, with its lowest 32 atoms held, in a cell of 0.97 nm² by 25 Å, with a dipole correction. Its k-mesh is 2×2 shifted for structures and 3×3 for energies, which are extrapolated from a Gaussian smearing of 0.2 eV. Each energy had a search for lower electronic states. rev-vdW-DF2's also tested for a magnet, and the other methods have spin only where it found one. Wavenumbers are with the slab held still, so by the reduced mass the stretch of a bond to one of its atoms is too low, by up to about half where that atom is much the lighter. Reactants and products are each at their lowest found, and apart, from runs that aren't among those timed here. Free molecules and solids were relaxed in rev-vdW-DF2 too, in cells and meshes of their own, and each method has one cutoff for them and the slab. Atoms count as bonded within 1.22 times the sum of their covalent radii plus 0.1 Å, and hollows of different stacking aren't told apart.", "search": "The learned potential PET-MAD began 18 scans and 40 guesses with the bonds half made, and refined the lowest, which it also tried at 24 other places. Another learned potential climbed from 32 copies of the lowest tops. DFT tried 2 of the lowest paths, and a lower one may exist. Moves between sites and conformers are taken to be faster than the step. One calculator jumped between all these structures, which is the likely cause of any warning on its trajectory's energy.", "known_errors": ["Against 15 barriers of small molecules on Ru, Rh, Ir and NiAl, derived from measurements (three are those of functionals that match molecular beams, one of them RPBE), the mean absolute error was 0.41 eV (46% of the mean size) in rev-vdW-DF2, 0.50 (55%) in r²SCAN+rVV10, 0.35 (39%) in optB88-vdW and 0.16 (18%) in RPBE. On average rev-vdW-DF2 put the 7 from the gas 0.56 eV (77%) too low, the 5 splittings on the surface 0.29 eV (31%) too low and the 3 recombinations 0.28 eV (22%) too high. In rev-vdW-DF2, 29 differences between them of over 0.2 eV (0.87 on average) were 58% off, and 86% had the right sign. So rev-vdW-DF2 missed our pass mark (0.2 eV and 25%, with differences under 50% off and 85% right in sign). RPBE met it. Trends between faces are barely tested. No measured case had a halogen, a precursor or a large ligand, or was on Mo or a silicide.", "A random 162 steps were searched again on PET-MAD alone, about three times as hard and from another seed. In rev-vdW-DF2 its top was over 0.1 eV lower (about 14% of a typical barrier) in 24, and that much higher in 11. Only 10 of the lower ones were converged saddles that lead to the products, and those were at most 0.5 eV lower.", "As a test of the program alone, VASP made r²SCAN+rVV10 single points on the same structures for 1099 steps of smaller fragments without spin. Its barriers differed from our DFT code's by a mean 0.004 eV (0.6% of their mean size), and by at most 0.03."], "outcome": "The top is a saddle that was converged on DFT's forces, with a negative curvature along its mode. DFT relaxations from its two sides gave the structures before and after it. Those could stop at 0.05 eV/Å, so either may be a shelf and no true minimum.", "top_above_the_reactants_eV": {"rev-vdW-DF2": 0.73, "r²SCAN+rVV10": 0.63, "optB88-vdW": 0.92, "RPBE": 0.93, "range": "0.30 eV, 37% of their mean size (0.29 eV without RPBE)"}, "top_above_the_free_molecule_eV": {"rev-vdW-DF2": -1.86, "r²SCAN+rVV10": -2.09, "optB88-vdW": -1.7, "RPBE": -0.18, "range": "1.91 eV, 131% of their mean size (0.39 eV without RPBE)", "signs": "agree"}, "reaction_energy_eV": {"rev-vdW-DF2": 0.38, "r²SCAN+rVV10": 0.28, "optB88-vdW": 0.54, "RPBE": 0.58, "range": "0.30 eV, 67% of their mean size (0.26 eV without RPBE)", "signs": "agree"}, "rates": {"about": "By transition-state theory, at kT/h over the highest in free energy of the top and the two sides, with no tunnelling, diffusion or count of equivalent paths. Where two fragments meet, a constant is per site, and is to be multiplied by both coverages. The adsorbate's atoms vibrate harmonically on a rigid slab, with imaginary modes and those under 50 cm⁻¹ raised to that, which understates the entropy of what is loosely bound.", "°C": [200, 300, 400], "forward": {"rev-vdW-DF2_zero_point_change_to_the_top_eV": -0.13, "rev-vdW-DF2_prefactor_over_the_top_at_300_°C_per_s": "4.0e+12", "log10_rate_constant_per_s": {"rev-vdW-DF2": [6.2, 7.3, 8.1], "r²SCAN+rVV10": [7.2, 8.2, 8.9], "optB88-vdW": [4.2, 5.7, 6.8], "RPBE": [4.1, 5.6, 6.7], "range": [3.1, 2.6, 2.2], "range_without_RPBE": [3.0, 2.5, 2.1]}}, "backward": {"rev-vdW-DF2_zero_point_change_to_the_top_eV": 0.01, "rev-vdW-DF2_prefactor_over_the_top_at_300_°C_per_s": "3.7e+12", "log10_rate_constant_per_s": {"rev-vdW-DF2": [8.7, 9.4, 9.8], "r²SCAN+rVV10": [8.7, 9.4, 9.8], "optB88-vdW": [8.4, 9.1, 9.6], "RPBE": [8.8, 9.4, 9.9], "range": [0.4, 0.3, 0.3], "range_without_RPBE": [0.3, 0.3, 0.2]}}, "from_the_gas": {"about": "Of an ideal gas that is trapped at every collision, and then either leaves or takes this step, on 15 sites a nm².", "collisions_per_site_and_s_at_10_Pa": [8900.0, 8100.0, 7500.0], "log10_chance_per_collision": {"rev-vdW-DF2": [0.0, 0.0, 0.0], "r²SCAN+rVV10": [0.0, 0.0, 0.0], "optB88-vdW": [0.0, 0.0, 0.0], "RPBE": [-5.2, -5.6, -5.8], "range": [5.2, 5.6, 5.8], "range_without_RPBE": [0.0, 0.0, 0.0]}}}, "in_rev-vdW-DF2": {"apart": {"CH3CCC(CH3)O*": "C to 1 Ru and 1 Si; C to 2 Ru; O to 1 Si", "CH3C(O)CCCH2*": "C to 1 Ru; C to 1 Ru and 1 Si (×2); O to 1 Ru", "H*": "H to 1 Ru"}, "along_the_path": {"before": {"eV_against_the_top_on_the_structures_mesh": -0.72, "parting_C1–H3_Å": 1.1, "bonded": "C to 1 Ru and 1 Si (×2); O to 1 Ru"}, "top": {"eV_against_the_top_on_the_structures_mesh": 0.0, "parting_C1–H3_Å": 1.66, "bonded": "C to 1 Ru; H to 1 Ru; C to 1 Ru and 1 Si (×2); O to 1 Ru"}, "after": {"eV_against_the_top_on_the_structures_mesh": -0.17, "parting_C1–H3_Å": 2.31, "bonded": "C to 1 Ru; H to 1 Ru; C to 1 Ru and 1 Si (×2); O to 1 Ru"}}, "at_the_top": {"bonds_to_the_slab_Å": {"C1–Ru(s)": [2.33], "H3–Ru(s)": [1.64], "C5–Si(s)": [1.88], "C5–Ru(s)": [2.26], "C6–Si(s)": [1.98], "C6–Ru(s)": [2.15], "O12–Ru(s)": [2.2]}, "own_bonds_Å": {"C1–C5": 1.47, "C5–C6": 1.44, "C6–C7": 1.44, "C7–C8": 1.5, "C7–O12": 1.27}, "bader_charge_e": -1.67, "bader_charges_e": {"C1": -0.1, "C5": -0.74, "C6": -0.69, "C7": 0.8, "C8": 0.01, "O12": -1.09}, "work_function_eV": {"clean": 5.14, "with_it": 4.19}, "d_band_centre_of_the_bonded_atoms_when_clean_eV": -1.33, "largest_move_of_a_slab_atom_Å": 0.3, "wavenumbers_cm-1": "716i 62 112 145 174 215 258 276 340 367 401 458 518 564 589 700 786 824 970 995 1033 1073 1135 1224 1334 1373 1392 1412 1426 1446 1936 2942 2968 3008 3033 3051", "structure_Å": "C1 0.00 0.00 2.08; H2 -1.00 -0.17 2.50; H3 0.27 -1.57 1.62; H4 0.78 -0.18 2.84; C5 0.13 1.26 1.34; C6 1.01 2.39 1.47; C7 2.00 2.77 2.43; C8 1.95 2.32 3.86; H9 0.91 2.19 4.20; H10 2.48 3.04 4.50; H11 2.46 1.35 3.95; O12 2.94 3.57 2.09; Ru(s) 0.07 -1.13 0.05; Si(s) -1.13 1.53 -0.04; Ru(s) 1.83 1.25 -0.15; Si(s) 0.69 3.76 0.08; Ru(s) 3.33 3.71 -0.07"}}, "notes": ["No barrier was sought between the gas and its adsorbed state."], "run_times": ["a search for a fragment's poses with the learned potential PET-MAD (76 atoms): 734 s on 16 vCPUs (Intel Xeon).", "a search for a step's saddles with the learned potential PET-MAD (76 atoms): 782 s on 16 vCPUs (Intel Xeon).", "rev-vdW-DF2 search for a saddle and its ends in our DFT code, with the learned potential PET-MAD choosing the steps (76 atoms): 360 s on 16 vCPUs (AMD EPYC).", "rev-vdW-DF2 relaxation of a slab in our DFT code (64 atoms): 22 s on 16 vCPUs (AMD EPYC).", "rev-vdW-DF2 single point on a slab in our DFT code, with a search for lower electronic states, 3 runs (64 to 76 atoms): 13 to 211 s each on 16 vCPUs (AMD EPYC).", "r²SCAN+rVV10 single point on a slab in our DFT code, with a search for lower electronic states, 2 runs (64 to 76 atoms): 79 to 208 s each on 16 vCPUs (AMD EPYC, Intel Xeon).", "optB88-vdW single point on a slab in our DFT code, with a search for lower electronic states, 2 runs (64 to 76 atoms): 22 to 35 s each on 16 vCPUs (AMD EPYC).", "RPBE single point on a slab in our DFT code, with a search for lower electronic states, 2 runs (64 to 76 atoms): 19 to 45 s each on 16 vCPUs (AMD EPYC, Intel Xeon).", "searches for saddles and their ends with a learned potential, and not DFT (76 atoms): 7 s on one shared H100.", "rev-vdW-DF2 force constants of an adsorbate by finite differences in our DFT code, 2 runs (76 atoms): 375 to 934 s each on 16 vCPUs (AMD EPYC)."]}